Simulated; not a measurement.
{"formula": "KCu2NbS4", "space_group": "Ama2", "property": "electronic permittivity and Born charges", "method": {"name": "HSE06 perturbation theory, with the ions held, on the structure from r²SCAN", "program": "dft", "known_error": "In our tests of HSE06 on 19 crystals without moments, the electronic permittivity was typically 2% from the measured one, and at worst 35% too low."}, "notes": ["The indices and the reflectance, at normal incidence, hold well below the gap and above the vibrations, and the polarisability is by Clausius and Mossotti's relation. A single permittivity is a mean over directions, and the single index and the reflectance follow from the mean electronic permittivity. The principal indices are listed lowest first, and the birefringence is their spread.", "Tensors have x along a and y in the plane of a and b, and a Born tensor is that of the atom at its site's listed position, with a row for each direction of the field. An element's sites are numbered in the structure's order.", "The structure's stability wasn't tested in HSE06.", "The remaining notes are on the crystal's structure and ground state.", "r²SCAN puts Cu's and Ag's filled d levels too high, so such a compound's gap is typically 0.6 to 1.1 eV too narrow, and can close."], "structure": {"cell": {"a": 7.448, "b": 18.413, "c": 5.502}, "sites": [["K", "4b", 0.25, 0.1787, 0], ["Cu", "4a", 0, 0, 0.272], ["Cu", "4b", 0.25, 0.3957, 0.2525], ["Nb", "4b", 0.25, 0.3887, 0.7524], ["S", "4b", 0.25, 0.2917, 0.4938], ["S", "4b", 0.25, 0.494, 0.5174], ["S", "8c", -0.0007, 0.1053, 0.4992]], "relaxed_in": "r²SCAN", "starting_structure": "a calculated one from the Materials Project"}, "values": {"electronic_permittivity": 4.65, "refractive_index": 2.16, "principal_refractive_indices": [2.053, 2.111, 2.295], "birefringence": 0.242, "reflectance_below_the_gap": 0.134, "electronic_polarisability_Å3_per_formula_unit": 24.7, "electronic_permittivity_tensor": [[4.46, 0, 0], [0, 4.21, 0], [0, 0, 5.27]], "born_charges_e": [{"site": "K", "mean": 1.48, "tensor": [[1.46, 0, 0], [0, 1.63, -0.01], [0, 0, 1.35]]}, {"site": "Cu1", "mean": 0.22, "tensor": [[0.15, 0.2, 0], [0.13, 0.06, 0], [0, 0, 0.45]]}, {"site": "Cu2", "mean": 0.19, "tensor": [[0.35, 0, 0], [0, 0.36, -0.07], [0, -0.01, -0.14]]}, {"site": "Nb", "mean": 2.41, "tensor": [[2.03, 0, 0], [0, 1.84, 0.62], [0, 0.74, 3.36]]}, {"site": "S1", "mean": -1.4, "tensor": [[-0.43, 0, 0], [0, -2.06, -0.78], [0, -1.28, -1.72]]}, {"site": "S2", "mean": -0.79, "tensor": [[-0.37, 0, 0], [0, -1.18, 0.51], [0, 0.66, -0.82]]}, {"site": "S3", "mean": -1.06, "tensor": [[-1.59, -0.02, -0.62], [0.08, -0.33, -0.05], [-0.95, -0.22, -1.24]]}]}, "ground_state": {"method": "r²SCAN", "program": "dft", "energy_above_hull_meV_per_atom": 0, "magnetic_order": "none"}, "run_times": {"this_property": ["HSE06 single point (16 atoms, 20 k-points): 28 s on 16 vCPUs (AMD EPYC).", "HSE06 DFPT permittivity and Born charges with their ground state (16 atoms, 20 k-points, further k-points of its own for the field's response): 2.3 min on 32 vCPUs (Intel Xeon).", "Together these used 81 vCPU-minutes."]}}